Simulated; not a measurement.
{"material": "β-Al₀.₂₅In₀.₅Ga₁.₂₅O₃/β-Ga₂O₃ on β-In₀.₂₅Ga₁.₇₅O₃(−201)", "family": "junctions of β-Ga₂O₃'s alloys", "design": {"substrate": "beta-In0.25Ga1.75O3", "face": "-201", "first": "beta-Al0.25In0.5Ga1.25O3", "second": "beta-Ga2O3"}, "junction": "β-Al₀.₂₅In₀.₅Ga₁.₂₅O₃/β-Ga₂O₃ on β-In₀.₂₅Ga₁.₇₅O₃(−201)", "structure": "β-gallia", "substrate": "β-In₀.₂₅Ga₁.₇₅O₃", "face": "(−201)", "method": {"program": "dft", "version": "0.2.0 for most permittivities and relaxations of superlattices", "settings": "PAW at 520 eV. Each layer is relaxed in r²SCAN as a strained bulk crystal. Its band edges are those of a dielectric-dependent hybrid, which is PBE0 with its share of exact exchange set once to the inverse of the layer's electronic permittivity in r²SCAN. r²SCAN adds the shifts from a finer k-mesh and from spin–orbit coupling. The potentials at the atoms of an r²SCAN superlattice line up the two layers, whose middles are held while the interfaces relax, and the barriers are the mean of its two interfaces'."}, "check_against_measurements": {"summary": "The barrier for electrons was compared with 10 measured junctions of β-(Al,Ga)₂O₃ on β-Ga₂O₃ (Bhuiyan et al., 2020, 2021 and 2023; Wakabayashi et al., 2018), each a valence offset from photoemission plus measured gaps, with up to 52% Al, which was rounded to eighths. Its mean error was 0.07 eV in a value and 0.12 eV in a change between two junctions, but nine of the ten come from one laboratory and are uncertain by 0.15 to 0.2 eV, and four are on (100), which isn't offered here since its calculated value depends by up to 0.2 eV on where the alloy's cell is cut. The barrier for holes, on which the type of alignment rests, failed its check, and the face's effect, alloys with In or more Al, other substrates and the gaps are unchecked.", "properties": {"barrier for electrons": {"bar": "met", "least_change_taken_as_resolved": "0.2 eV"}}, "failed": {"barrier for holes": "an error in a change of 0.133 eV, against a bar of 0.06 and 0.125 for predicting no change"}}, "warnings": "An alloy is one small ordered cell, the interfaces are undoped, and the atoms don't vibrate. Whether a layer could be grown, or would relax its strain, separate or take another structure, is untested.", "definitions": "The barrier for electrons is the second layer's conduction edge less the first's, and that for holes is the first's valence edge less the second's. Of the four methods, the last is the result, and the only one that the check against measurements speaks of. The substrate only sets the lattice in the plane. Strain is positive under tension, against a lattice that in an alloy is interpolated linearly between calculated ones.", "barriers_from_the_first_layer_into_the_second_eV": {"r²SCAN": {"electrons": -0.105, "holes": 0.286}, "HSE06": {"electrons": -0.064, "holes": 0.295}, "dielectric-dependent hybrid": {"electrons": -0.084, "holes": 0.257}, "that hybrid with spin–orbit coupling": {"electrons": -0.084, "holes": 0.256}}, "calculated_alignment": "between straddling and staggered, as one barrier is under 0.1 eV", "layers": [{"material": "β-Al₀.₂₅In₀.₅Ga₁.₂₅O₃", "is_an_ordered_model_of_an_alloy": true, "strains_along_the_cell_vectors_in_the_plane_percent": [-1.26, -0.99], "principal_strains_in_the_plane_percent": [-1.26, -0.99], "strain_along_the_growth_percent": 1.2, "mean_bonds_A": {"In–O": 2.139, "Al–O": 1.967, "Ga–O": 2.018, "Ga–O in tetrahedra": 1.846}, "electronic_permittivity_r2scan": 3.73, "share_of_exact_exchange": 0.268, "orbitals_of_the_edges_r2scan": {"valence": {"O 2p": 0.984, "Ga 3d": 0.01}, "conduction": {"O 2s": 0.29, "O 2p": 0.055, "In 5s": 0.211, "In 5p": 0.007, "Al 3s": 0.04, "Ga 4s": 0.384, "Ga 4p": 0.011}}, "gap_eV": {"r²SCAN": 2.637, "HSE06": 3.729, "dielectric-dependent hybrid": 4.629, "that hybrid with spin–orbit coupling": 4.63}, "structure_before_relaxing_A": {"symbols": ["O", "O", "O", "O", "O", "O", "O", "O", "O", "O", "O", "O", "In", "Al", "In", "Ga", "Ga", "Ga", "Ga", "Ga"], "cell": [[14.995654, 0.0, 0.0], [0.0, 3.086, 0.0], [3.507346, 0.0, 4.781895]], "positions": [[3.355342, 0.0, 1.037671], [10.853169, 1.543, 1.037671], [13.292987, 0.0, 1.052017], [5.79516, 1.543, 1.052017], [8.367291, 0.0, 1.267202], [15.865118, 1.543, 1.267202], [10.135709, 0.0, 3.514693], [2.637882, 1.543, 3.514693], [5.210012, 0.0, 3.729878], [12.707839, 1.543, 3.729878], [15.147657, 0.0, 3.744224], [7.64983, 1.543, 3.744224], [5.119566, 0.0, 0.028691], [12.617393, 1.543, 0.028691], [13.383433, 0.0, 4.753204], [5.885606, 1.543, 4.753204], [14.996373, 0.0, 1.84103], [7.498546, 1.543, 1.84103], [3.506626, 0.0, 2.940866], [11.004453, 1.543, 2.940866]]}, "structure_after_relaxing_A": {"symbols": ["O", "O", "O", "O", "O", "O", "O", "O", "O", "O", "O", "O", "In", "Al", "In", "Ga", "Ga", "Ga", "Ga", "Ga"], "cell": [[14.995654, 0.0, 0.0], [0.0, 3.086, 0.0], [3.483713, 0.0, 4.806228]], "positions": [[3.190182, 0.0, 1.104936], [11.077299, 1.543, 1.018667], [13.370561, 0.0, 0.925258], [5.7878, 1.543, 1.205053], [8.289034, 0.0, 1.359993], [15.792212, 1.543, 1.302651], [10.231253, 0.0, 3.429836], [2.611338, 1.543, 3.562807], [5.067371, 0.0, 3.824009], [12.74252, 1.543, 3.575391], [15.308269, 0.0, 3.731025], [7.467333, 1.543, 3.765207], [5.084928, 0.0, 0.005585], [12.744107, 1.543, -0.023819], [13.418413, 0.0, 4.803941], [5.705219, 1.543, 4.837653], [14.96673, 0.0, 1.871808], [7.438108, 1.543, 1.921691], [3.420021, 0.0, 2.971258], [11.080974, 1.543, 2.869332]]}}, {"material": "β-Ga₂O₃", "is_an_ordered_model_of_an_alloy": false, "strains_along_the_cell_vectors_in_the_plane_percent": [1.76, 1.55], "principal_strains_in_the_plane_percent": [1.55, 1.76], "strain_along_the_growth_percent": -1.29, "mean_bonds_A": {"Ga–O": 2.013, "Ga–O in tetrahedra": 1.853}, "electronic_permittivity_r2scan": 3.81, "share_of_exact_exchange": 0.262, "orbitals_of_the_edges_r2scan": {"valence": {"O 2p": 0.985, "Ga 3d": 0.011}, "conduction": {"O 2s": 0.313, "O 2p": 0.01, "Ga 4s": 0.669, "Ga 4p": 0.008}}, "gap_eV": {"r²SCAN": 2.819, "HSE06": 3.961, "dielectric-dependent hybrid": 4.802, "that hybrid with spin–orbit coupling": 4.803}, "structure_before_relaxing_A": {"symbols": ["O", "O", "O", "O", "O", "O", "O", "O", "O", "O", "O", "O", "Ga", "Ga", "Ga", "Ga", "Ga", "Ga", "Ga", "Ga"], "cell": [[14.995654, 0.0, 0.0], [0.0, 3.086, 0.0], [3.393107, 0.0, 4.644828]], "positions": [[3.330552, 0.0, 1.007928], [10.828379, 1.543, 1.007928], [13.267854, 0.0, 1.021862], [5.770027, 1.543, 1.021862], [8.337018, 0.0, 1.230879], [15.834844, 1.543, 1.230879], [10.051743, 0.0, 3.413949], [2.553916, 1.543, 3.413949], [5.120906, 0.0, 3.622966], [12.618733, 1.543, 3.622966], [15.058208, 0.0, 3.636901], [7.560381, 1.543, 3.636901], [5.118881, 0.0, 0.027869], [12.616708, 1.543, 0.027869], [13.269879, 0.0, 4.616959], [5.772053, 1.543, 4.616959], [14.952391, 0.0, 1.788259], [7.454564, 1.543, 1.788259], [3.436369, 0.0, 2.856569], [10.934196, 1.543, 2.856569]]}, "structure_after_relaxing_A": {"symbols": ["O", "O", "O", "O", "O", "O", "O", "O", "O", "O", "O", "O", "Ga", "Ga", "Ga", "Ga", "Ga", "Ga", "Ga", "Ga"], "cell": [[14.995654, 0.0, 0.0], [0.0, 3.086, 0.0], [3.475483, 0.0, 4.630148]], "positions": [[3.365695, 0.0, 1.008698], [10.863522, 1.543, 1.008698], [13.313495, 0.0, 0.99753], [5.815668, 1.543, 0.99753], [8.360645, 0.0, 1.215823], [15.858472, 1.543, 1.215823], [10.110492, 0.0, 3.414325], [2.612665, 1.543, 3.414325], [5.157642, 0.0, 3.632618], [12.655469, 1.543, 3.632618], [15.105442, 0.0, 3.62145], [7.607615, 1.543, 3.62145], [5.119577, 0.0, 0.018166], [12.617404, 1.543, 0.018166], [13.351559, 0.0, 4.611982], [5.853733, 1.543, 4.611982], [14.993306, 0.0, 1.753354], [7.49548, 1.543, 1.753354], [3.47783, 0.0, 2.876794], [10.975657, 1.543, 2.876794]]}}], "superlattice": {"thicknesses_A": {"β-Al₀.₂₅In₀.₅Ga₁.₂₅O₃": 14.4, "β-Ga₂O₃": 13.9}, "atoms_held": [1, 4, 7, 10, 13, 16, 19, 22, 25, 28, 31, 34, 37, 40, 43, 46, 49, 52, 55, 58, 61, 64, 67, 70, 73, 76, 79, 82, 85, 88, 91, 94, 97, 100, 103, 106, 109, 112, 115, 118], "structure_before_relaxing_A": {"symbols": ["O", "O", "O", "O", "O", "O", "O", "O", "O", "O", "O", "O", "O", "O", "O", "O", "O", "O", "O", "O", "O", "O", "O", "O", "O", "O", "O", "O", "O", "O", "O", "O", "O", "O", "O", "O", "In", "In", "In", "Al", "Al", "Al", "In", "In", "In", "Ga", "Ga", "Ga", "Ga", "Ga", "Ga", "Ga", "Ga", "Ga", "Ga", "Ga", "Ga", "Ga", "Ga", "Ga", "O", "O", "O", "O", "O", "O", "O", "O", "O", "O", "O", "O", "O", "O", "O", "O", "O", "O", "O", "O", "O", "O", "O", "O", "O", "O", "O", "O", "O", "O", "O", "O", "O", "O", "O", "O", "Ga", "Ga", "Ga", "Ga", "Ga", "Ga", "Ga", "Ga", "Ga", "Ga", "Ga", "Ga", "Ga", "Ga", "Ga", "Ga", "Ga", "Ga", "Ga", "Ga", "Ga", "Ga", "Ga", "Ga"], "cell": [[14.995654, 0.0, 0.0], [0.0, 3.086, 0.0], [5.881934, 0.0, 28.309128]], "positions": [[3.190182, 0.0, 1.104936], [6.673895, 0.0, 5.911164], [10.157608, 0.0, 10.717392], [11.077299, 1.543, 1.018667], [14.561012, 1.543, 5.824895], [3.049071, 1.543, 10.631123], [13.370561, 0.0, 0.925258], [1.85862, 0.0, 5.731486], [5.342333, 0.0, 10.537714], [5.7878, 1.543, 1.205053], [9.271513, 1.543, 6.011281], [12.755226, 1.543, 10.817509], [8.289034, 0.0, 1.359993], [11.772747, 0.0, 6.166221], [15.25646, 0.0, 10.972449], [0.796558, 1.543, 1.302651], [4.280271, 1.543, 6.108879], [7.763984, 1.543, 10.915107], [10.231253, 0.0, 3.429836], [13.714966, 0.0, 8.236064], [17.198679, 0.0, 13.042292], [2.611338, 1.543, 3.562807], [6.095051, 1.543, 8.369035], [9.578764, 1.543, 13.175263], [5.067371, 0.0, 3.824009], [8.551084, 0.0, 8.630237], [12.034797, 0.0, 13.436465], [12.74252, 1.543, 3.575391], [16.226233, 1.543, 8.381619], [4.714292, 1.543, 13.187847], [15.308269, 0.0, 3.731025], [3.796328, 0.0, 8.537253], [7.280041, 0.0, 13.343481], [7.467333, 1.543, 3.765207], [10.951046, 1.543, 8.571435], [14.434759, 1.543, 13.377663], [5.084928, 0.0, 0.005585], [8.568641, 0.0, 4.811813], [12.052354, 0.0, 9.618041], [18.626041, 1.543, 28.285309], [1.232166, 1.543, 4.782409], [4.715879, 1.543, 9.588637], [13.418413, 0.0, 4.803941], [16.902126, 0.0, 9.610169], [5.390185, 0.0, 14.416397], [5.705219, 1.543, 4.837653], [9.188932, 1.543, 9.643881], [12.672645, 1.543, 14.450109], [14.96673, 0.0, 1.871808], [3.454789, 0.0, 6.678036], [6.938502, 0.0, 11.484264], [7.438108, 1.543, 1.921691], [10.921821, 1.543, 6.727919], [14.405534, 1.543, 11.534147], [3.420021, 0.0, 2.971258], [6.903734, 0.0, 7.777486], [10.387447, 0.0, 12.583714], [11.080974, 1.543, 2.869332], [14.564687, 1.543, 7.67556], [3.052746, 1.543, 12.481788], [13.816834, 0.0, 15.427382], [17.292317, 0.0, 20.05753], [5.772146, 0.0, 24.687678], [6.319007, 1.543, 15.427382], [9.79449, 1.543, 20.05753], [13.269973, 1.543, 24.687678], [8.76898, 0.0, 15.416214], [12.244463, 0.0, 20.046362], [15.719946, 0.0, 24.67651], [16.266807, 1.543, 15.416214], [4.746636, 1.543, 20.046362], [8.222119, 1.543, 24.67651], [3.81613, 0.0, 15.634507], [7.291613, 0.0, 20.264655], [10.767096, 0.0, 24.894803], [11.313957, 1.543, 15.634507], [14.78944, 1.543, 20.264655], [18.264923, 1.543, 24.894803], [5.565977, 0.0, 17.833009], [9.04146, 0.0, 22.463157], [12.516943, 0.0, 27.093305], [13.063804, 1.543, 17.833009], [16.539287, 1.543, 22.463157], [20.01477, 1.543, 27.093305], [15.608781, 0.0, 18.051302], [19.084264, 0.0, 22.68145], [7.564093, 0.0, 27.311598], [8.110954, 1.543, 18.051302], [11.586437, 1.543, 22.68145], [15.06192, 1.543, 27.311598], [10.560927, 0.0, 18.040134], [14.03641, 0.0, 22.670282], [17.511893, 0.0, 27.30043], [18.058754, 1.543, 18.040134], [6.538583, 1.543, 22.670282], [10.014066, 1.543, 27.30043], [15.570716, 0.0, 14.43685], [4.050545, 0.0, 19.066998], [7.526028, 0.0, 23.697146], [8.072889, 1.543, 14.43685], [11.548372, 1.543, 19.066998], [15.023855, 1.543, 23.697146], [8.807044, 0.0, 19.030666], [12.282527, 0.0, 23.660814], [15.75801, 0.0, 28.290962], [16.304872, 1.543, 19.030666], [19.780355, 1.543, 23.660814], [8.260184, 1.543, 28.290962], [10.448791, 0.0, 16.172038], [13.924274, 0.0, 20.802186], [17.399757, 0.0, 25.432334], [17.946619, 1.543, 16.172038], [6.426448, 1.543, 20.802186], [9.901931, 1.543, 25.432334], [13.928969, 0.0, 17.295478], [17.404452, 0.0, 21.925626], [5.884281, 0.0, 26.555774], [6.431142, 1.543, 17.295478], [9.906625, 1.543, 21.925626], [13.382108, 1.543, 26.555774]]}, "structure_after_relaxing_A": {"symbols": ["O", "O", "O", "O", "O", "O", "O", "O", "O", "O", "O", "O", "O", "O", "O", "O", "O", "O", "O", "O", "O", "O", "O", "O", "O", "O", "O", "O", "O", "O", "O", "O", "O", "O", "O", "O", "In", "In", "In", "Al", "Al", "Al", "In", "In", "In", "Ga", "Ga", "Ga", "Ga", "Ga", "Ga", "Ga", "Ga", "Ga", "Ga", "Ga", "Ga", "Ga", "Ga", "Ga", "O", "O", "O", "O", "O", "O", "O", "O", "O", "O", "O", "O", "O", "O", "O", "O", "O", "O", "O", "O", "O", "O", "O", "O", "O", "O", "O", "O", "O", "O", "O", "O", "O", "O", "O", "O", "Ga", "Ga", "Ga", "Ga", "Ga", "Ga", "Ga", "Ga", "Ga", "Ga", "Ga", "Ga", "Ga", "Ga", "Ga", "Ga", "Ga", "Ga", "Ga", "Ga", "Ga", "Ga", "Ga", "Ga"], "cell": [[14.995654, 0.0, 0.0], [0.0, 3.086, 0.0], [5.881934, 0.0, 28.309128]], "positions": [[3.22354, 0.0, 1.133181], [6.673895, 0.0, 5.911164], [10.161996, 0.0, 10.696223], [10.977564, 1.543, 0.999134], [14.561012, 1.543, 5.824895], [3.017893, 1.543, 10.667391], [13.327342, 0.0, 0.976139], [1.85862, 0.0, 5.731486], [5.329389, 0.0, 10.520468], [5.902871, 1.543, 1.207671], [9.271513, 1.543, 6.011281], [12.75286, 1.543, 10.834926], [8.47831, 0.0, 1.310135], [11.772747, 0.0, 6.166221], [15.231436, 0.0, 10.930738], [0.787485, 1.543, 1.303244], [4.280271, 1.543, 6.108879], [7.766314, 1.543, 10.91349], [10.254459, 0.0, 3.468604], [13.714966, 0.0, 8.236064], [17.023218, 0.0, 13.082411], [2.608493, 1.543, 3.565086], [6.095051, 1.543, 8.369035], [9.642413, 1.543, 13.134276], [5.07175, 0.0, 3.836988], [8.551084, 0.0, 8.630237], [12.11295, 0.0, 13.374166], [12.738184, 1.543, 3.557127], [16.226233, 1.543, 8.381619], [4.592631, 1.543, 13.192616], [15.309486, 0.0, 3.735337], [3.796328, 0.0, 8.537253], [7.205908, 0.0, 13.302689], [7.501458, 1.543, 3.721586], [10.951046, 1.543, 8.571435], [14.556826, 1.543, 13.386297], [5.12389, 0.0, 0.045732], [8.568641, 0.0, 4.811813], [12.065795, 0.0, 9.612918], [18.551059, 1.543, 28.360338], [1.232166, 1.543, 4.782409], [4.700514, 1.543, 9.587334], [13.406625, 0.0, 4.795574], [16.902126, 0.0, 9.610169], [5.322676, 0.0, 14.394565], [5.719077, 1.543, 4.829835], [9.188932, 1.543, 9.643881], [12.784691, 1.543, 14.362653], [14.955081, 0.0, 1.884721], [3.454789, 0.0, 6.678036], [6.922968, 0.0, 11.439831], [7.593863, 1.543, 1.857668], [10.921821, 1.543, 6.727919], [14.420252, 1.543, 11.538885], [3.427001, 0.0, 3.001605], [6.903734, 0.0, 7.777486], [10.451117, 0.0, 12.542463], [11.061244, 1.543, 2.856394], [14.564687, 1.543, 7.67556], [2.905986, 1.543, 12.533566], [13.78059, 0.0, 15.398389], [17.292317, 0.0, 20.05753], [5.762729, 0.0, 24.706184], [6.436932, 1.543, 15.458903], [9.79449, 1.543, 20.05753], [13.290284, 1.543, 24.663914], [8.815369, 0.0, 15.361339], [12.244463, 0.0, 20.046362], [15.725358, 0.0, 24.69897], [16.184927, 1.543, 15.374535], [4.746636, 1.543, 20.046362], [8.211788, 1.543, 24.66447], [3.641579, 0.0, 15.679353], [7.291613, 0.0, 20.264655], [10.776551, 0.0, 24.926329], [11.324308, 1.543, 15.63723], [14.78944, 1.543, 20.264655], [18.257171, 1.543, 24.890593], [5.557467, 0.0, 17.810389], [9.04146, 0.0, 22.463157], [12.697041, 0.0, 27.057322], [13.073391, 1.543, 17.835101], [16.539287, 1.543, 22.463157], [19.952835, 1.543, 27.12589], [15.612182, 0.0, 18.031038], [19.084264, 0.0, 22.68145], [7.481717, 0.0, 27.378174], [8.1265, 1.543, 18.066607], [11.586437, 1.543, 22.68145], [15.17553, 1.543, 27.336762], [10.565131, 0.0, 18.037075], [14.03641, 0.0, 22.670282], [17.601262, 0.0, 27.337095], [18.042284, 1.543, 18.069082], [6.538583, 1.543, 22.670282], [9.881075, 1.543, 27.28721], [15.523351, 0.0, 14.385243], [4.050545, 0.0, 19.066998], [7.512545, 0.0, 23.701125], [8.159347, 1.543, 14.354862], [11.548372, 1.543, 19.066998], [15.036822, 1.543, 23.693541], [8.821179, 0.0, 19.039607], [12.282527, 0.0, 23.660814], [15.851697, 0.0, 28.321612], [16.295214, 1.543, 19.042378], [19.780355, 1.543, 23.660814], [8.144206, 1.543, 28.380201], [10.461859, 0.0, 16.16259], [13.924274, 0.0, 20.802186], [17.413457, 0.0, 25.473496], [17.802683, 1.543, 16.224212], [6.426448, 1.543, 20.802186], [9.878522, 1.543, 25.424623], [13.924007, 0.0, 17.263669], [17.404452, 0.0, 21.925626], [5.823657, 0.0, 26.590256], [6.456773, 1.543, 17.317901], [9.906625, 1.543, 21.925626], [13.535178, 1.543, 26.514213]]}}, "run_times": ["r²SCAN relaxation of a strained layer in the DFT code, 2 runs (20 atoms): 34 to 50 s each on 16 vCPUs (AMD EPYC, Intel Xeon).", "r²SCAN bands and permittivity of a strained layer in the DFT code, 2 runs (20 atoms): 109 to 117 s each on 16 vCPUs (Intel Xeon).", "r²SCAN, HSE06, dielectric-dependent hybrid and spin–orbit levels of a strained layer in the DFT code, 2 runs (20 atoms): 33 to 58 s each on 16 vCPUs (AMD EPYC).", "r²SCAN relaxation of the superlattice (120 atoms): 89 s on 16 vCPUs (AMD EPYC)."]}